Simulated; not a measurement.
{"formula": "Rb3TlPa2Se6", "space_group": "C2/m", "property": "refractive index and optical absorption", "method": {"name": "r²SCAN+rVV10 by independent particles, moved to HSE06's gap, without excitons, local fields, phonons or spin–orbit coupling", "program": "dft", "known_error": "We have no test on magnets, and in our tests on 54 other crystals with direct gaps over 1.2 eV, it missed the refractive index measured below the gap by 3% on average."}, "notes": ["Spin–orbit coupling, which is left out, splits a partly filled f shell, and may change the gap and this spectrum markedly.", "The onsets share the error of HSE06's gap. We have no test on such magnets, and in our tests on four magnetic dioxides of actinides HSE06 missed the measured gap by 0.3 eV on average.", "The remaining notes are on the crystal's structure and ground state.", "Few compounds of Pa have been made, so a missing competing phase is likelier than usual.", "A partly filled 5f shell has several states in r²SCAN, and a calculation can end in one that is up to 0.1 eV per atom above the lowest, with another gap and another ranking of the magnetic orders.", "r²SCAN puts the filled 5f levels of protactinium too high and the empty ones too low, so the real gap may be much wider than r²SCAN's.", "With spin–orbit coupling a gap in r²SCAN+rVV10 is usually too narrow, so it needn't be nearer the real one than the gap without.", "r²SCAN+rVV10 can choose the wrong magnetic order, or give one to a crystal that really has none."], "caution": "Some of these results are doubtful; see the notes after them.", "values": {"refractive_index_at_long_wavelengths": 2.23, "electronic_permittivity": 4.98, "refractive_index_at_589_nm": 2.38, "refractive_index_at_589_nm_by_polarisation": {"at 30° from c": 2.21, "along b": 2.4, "at 45° from a": 2.5}, "birefringence_at_long_wavelengths": 0.199, "birefringence_at_589_nm": 0.292, "abbe_number": null, "onset_of_direct_absorption_at_1_per_μm_eV": 2.23, "onset_above_band_gap_eV": 0.28, "onset_of_direct_absorption_at_10_per_μm_eV": 4.04, "direct_absorption_at_589_nm_per_μm": 0, "efficiency_of_an_ideal_solar_cell_0.5_μm_thick_by_direct_absorption_percent": 12.3}, "structure": {"cell": {"a": 19.959, "b": 4.343, "c": 9.466, "beta": 105.16}, "sites": [["Rb", "2a", 0, 0, 0], ["Rb", "4i", 0.3488, 0, 0.6621], ["Tl", "2c", 0, 0, 0.5], ["Pa", "4i", 0.3321, 0, 0.167], ["Se", "4i", 0.1744, 0, 0.6366], ["Se", "4i", 0.1784, 0, 0.0521], ["Se", "4i", 0.4726, 0, 0.2407]], "relaxed_in": "r²SCAN+rVV10", "starting_structure": "a calculated one from the Alexandria database"}, "ground_state": {"method": "r²SCAN+rVV10", "program": "dft", "energy_above_hull_meV_per_atom": 22, "magnetic_order": "antiferromagnetic"}, "notes_on_the_results": {"notes": ["Every transition is moved up by 1.45 eV, which makes the least direct gap 2.17 eV, as in HSE06. The band gap in HSE06 is 1.95 eV, and without phonons nothing is absorbed between the two.", "The transition across r²SCAN+rVV10's least direct gap is forbidden or nearly so: its Kane energy 2|p|²/m is under 0.01 eV. The first transition at that point whose mean Kane energy is 1 eV or more lies 2.54 eV higher.", "Some polarisation reaches 1 per μm at 2.21 eV, and each has done so by 2.36 eV. But they don't all reach it at once until 3.44 eV.", "Up to 9 eV, the mean ε₂, smoothed by 0.1 eV, has peaks of 0.43 at 2.4 eV and 7.6 at 6.5 eV.", "The mean index rises by 0.0324 from 656 to 486 nm, for an Abbe number of 42.5, which doesn't count, since the crystal absorbs at or near those wavelengths.", "Sunlight (AM1.5G) offers 15.8 mA/cm² above the band gap of 1.95 eV, of which a film 500 nm thick on a mirror, with no reflection at its front, absorbs 8.2 by direct transitions. With only the radiative loss of a perfect absorber with that gap, a film's efficiency would be 12.3%. That is as uncertain as the absorption near the edge.", "The shift exceeds the gap that it corrects, so the strength of the absorption near the edge is uncertain. Where that absorption is strong, the index is uncertain too, even at long wavelengths. In a magnet one shift for all transitions is crude, and those within an ion's own shell, which colour many such crystals, are missing. With Tl and Pa, spin–orbit coupling could lower the edge by anything from almost nothing to about 1.2 eV, and no value from this spectrum is corrected for that. If p, d or f levels of Tl and Pa form a band edge, spin–orbit coupling mixes them, which can brighten a weak or forbidden transition, though not one that parity forbids, and can shrink the spread between polarisations. r²SCAN+rVV10 misplaces the f levels of Pa, so the transitions from or to them are unreliable.", "The remaining notes are on the crystal's structure and ground state.", "The ground state's moments on protactinium are the spins alone, without the orbital moments that spin–orbit coupling brings. The real moments on protactinium, and their order, may be quite different, or they may vanish.", "The ground state's band edges weren't searched for again with spin–orbit coupling, so its gap with that may be too wide."]}, "run_times": {"this_property": ["HSE06 single point with band energies, 2 runs (24 atoms, 12 k-points, bands at 6 k-points, spin-polarised): 20 to 24 min each on 32 vCPUs (Intel Xeon).", "PBEsol+U single point, with its SCF unconverged (24 atoms, 6 k-points, spin-polarised): 4.1 min on 4 vCPUs (Intel Xeon).", "PBEsol+U single point, 2 runs (24 atoms, 6 k-points, spin-polarised): 44 s to 9.7 min each on 4 vCPUs (Intel Xeon).", "PBEsol+U search for the lowest filling of the orbitals (24 atoms, 6 k-points, spin-polarised, light settings): 7.8 min on 16 vCPUs (Intel Xeon).", "r²SCAN+rVV10 single point with independent-particle optics, 2 runs (24 atoms, 60 k-points, spin-polarised): 4.8 min (1 k-point for the optics, 87 empty bands) and 3.0 h (184 empty bands, k·p interpolation between the k-points) on 16 vCPUs (Intel Xeon).", "Together these used 75 vCPU-hours."]}}